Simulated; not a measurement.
{"what": "the Si 2p and O 1s XPS lines at a defect", "defect": "a vacancy of Si", "passivant": "H", "place": "3.4 Å into the Si from interface 1, Si(001) under SiO₂", "stack": "SiO₂ on Si(001) (model 3)", "series": ["XPS lines: H at one Si vacancy (at Si85, a vacancy of Si) in a stack of SiO₂ on Si(001) (model 3), by the number of passivating atoms"], "model": "The clean cell has 208 atoms and is 10.9 × 10.9 Å in the plane. It repeats 18 Å of Si and 12 Å of amorphous SiO₂, with no vacuum. In the plane the Si has r²SCAN's lattice constant (a = 5.444 Å). The film is one small, fully bonded network of about 2.2 g/cm³, which stands in for the glass. The channel's atoms with one, two and three bonds to O number 2, 5 and 2 at interface 1, and 2, 5 and 0 at interface 2. The cell is one of 48 networks that were annealed by switching bonds under a model of springs, with six H atoms on chosen sorts of site. The learned potential PET-MAD relaxed the lowest, and r²SCAN chose among eight for a low energy, a clean gap, a small field in the channel and a usual density. The cell was aged until 47 anneals and pushes with PET-MAD proposed nothing that r²SCAN put 0.01 eV lower. r²SCAN then relaxed its atoms and its period. A real interface has many local structures, and this is only one. The disorder of so small a cell leaves a built-in field of about 0.5 V/nm in the film, in HSE06, which shifts its levels with depth.", "method": "XPS binding energies by ΔSCF in VASP 6.6.1, with plane waves to 420 eV and PAW potentials, in the screened hybrid HSE06, the meta-GGA r²SCAN and the GGA PBEsol, each self-consistent. A binding energy is the total energy with one core electron taken from one atom, less the ground state's, with the atoms held. The valence electrons relax about the hole. The hole is spherical and has no spin, and the other core electrons are frozen, so there are no multiplets, spin–orbit splittings, satellites or widths. The structures were relaxed beforehand in our DFT code's HSE06. The runs have the one k-point (¼, ¼, ¼). The electron leaves the cell, and the hole's periodic images are removed by this study's own solution of Komsa and Pasquarello's model, with the layers' calculated optical permittivities. That leaves a lone hole at its nearest interface, with the thick layer on each side going on for ever, and with any layer of under 8.5 Å between them as it is. No layer has free carriers. The defect has the lowest form that a search found near its site, from starts that were built by rule or proposed by learned potentials. It's named as it was built, and its bonds show what it became. Only a few of the added and near atoms have a hole. Most near ones were picked for a bond to an added atom or for the largest change of their potential in our DFT code, so they aren't typical. Each charge has the spin that a search for lower electronic states found in our DFT code, and keeps it with the hole. Of the charges that stayed at the defect, those given are up to three that HSE06 has lowest as the Fermi level crosses the gap of Si, with the one at its top, and the neutral one of a bare O vacancy. None under −4 was tried, and those over +4 only for some impurities and added protons. The defect's own images are removed by that model too, with static permittivities, and its cell is lined up with the clean stack at the far atoms. The PAW files are H, O and Si_GW. VASP's warning from BRMIX comes once, as a charged cell's run starts from neutral atoms' densities, and is harmless there. Where mixing didn't settle, a run went on by direct minimisation, and any error from FEXCP is that first try's.", "known_errors": "Against measurements, this study's HSE06 values (r²SCAN's at metals) were off on average by 0.32 eV (28.4%) in 55 shifts of atoms at interfaces or defects (with the right sign in 50 of the 51 of 0.3 eV or more), 0.33 eV (12.1%) in 16 shifts between layers (with the right sign in 16 of the 16 of 0.3 eV or more) and 0.42 eV (42% of a typical shift of 1 eV) in 38 lines counted from another element's or from a metal's Fermi level. Our marks are 25% with nine right signs in ten for each of the first two groups, and 0.5 eV for the third. By those, the first misses. Without GeO₂'s values, whose miss led us to change Ge's PAW file, the first group was 0.29 eV (26.6%) off, and the first misses. 49 more measured values have no calculated one. A measured peak's assignment to a bonding is itself often inferred, and some were measured on another shell, as Ga's and Ge's 3d. Of the shifts in the first two groups, Si's 36 were 0.20 eV (10.8%) off; O's 12 were 0.50 eV (32.1%) off. As a test of the frozen core, HSE06's shifts between gas molecules were set against all-electron ΔSCF in PySCF: Si 2p was, on average over 5 shifts, 0.26 eV (12%) too large; O 1s was, on average over 15 shifts, 0.02 eV (1%) off. In r²SCAN, a cell of twice the area moved six shifts in three clean stacks by up to 0.04 eV (4% of a shift of 1 eV), and a 4 × 4 mesh of k-points by up to 0.01. A shift between two layers includes this model's interface dipole. Its error can only be judged from the band offsets, which have the functional's own error too. In our DFT code's HSE06 its barrier for holes from Si into amorphous SiO₂, as a mean over its interfaces, is 0.69 eV (15%) under the median of 4 laboratories' measurements. Over this study's defects the size checks average 0.02, 0.03 and 0.07 eV at charges 0, ±1 and ±2 (about 9, 3 and 6% of the initial-state changes), though far-reaching forms have none. At ±3 and ±4, where few have one, the correction for the defect's images averages 0.4 eV (25%). No higher charge has one, so those are the least sure. ", "notes": ["With the defect in charge +1, Si94 lies 1.4 Å from its own site in the clean stack.", "With the defect in charge 0, Si95 lies 1.6 Å from its own site in the clean stack.", "With the defect in charge −1, Si95 lies 1.6 Å from its own site in the clean stack.", "An unpaired electron splits the lines of the atoms that it lies on, and the values are of the mean."], "conventions": "A shift is positive where the binding energy is higher, and counts from a layer's mean line in the clean stack: Si 2p from that of the Si and O 1s from that of the amorphous SiO₂. A mean line is that of the layer's regular inner atoms, with their mean initial state and the mean screening of up to three of them. A shift's initial-state part is that of the core's Kohn–Sham level in the ground state, and its final-state part is the rest, which comes from how the hole is screened. Each binding energy is calculated as a difference from the same line in a gas, and put on an absolute scale by the measured Si 2p at 107.3 eV in SiH₄ (as given in Ozaki, arXiv:1607.05544, 2016) and O 1s at 539.9 eV in H₂O (as given in Huang, J. Chem. Theory Comput., 20, 7990, 2024). A shift uses no measured value. The valence edge of Si is its bulk's, at the layer's middle in the clean stack, in each functional's own bands, and a crystal's includes spin–orbit coupling. Its distance from this cell's last filled level is our DFT code's, with r²SCAN's for PBEsol. A measurement from the Fermi level is higher by that level's height over the edge. An IAO charge is an atom's charge in our DFT code's intrinsic atomic orbitals, in HSE06, without the hole. Atoms keep their numbers in the clean stack. A depth counts from the plane that divides two layers, which an interface's own atoms can lie on either side of. Both interfaces are Si(001) under SiO₂. Added atoms follow the last. A change is an atom's binding energy with the defect, less its own in the clean stack. Places in Å count from the defect's centre, with z across the layers. In the model of the images the defect is three Gaussian charges of either sign, at that centre and 4 Å above and below it, which add up to its own and are fitted to the far atoms' levels.", "mean_lines_of_the_clean_stack": [{"line": "Si 2p", "layer": "Si", "inner_atoms": 72, "of_which_a_hole_counts_in_the_mean": 1, "shift_eV": "the zero", "Si 2p binding energy from the valence edge of Si, eV": {"HSE06": 99.15, "r²SCAN": 99.28, "PBEsol": 99.6}, "standard_deviation_of_their_initial_state_shifts_in_PBEsol_eV": 0.08, "slope_of_the_layer's_initial_state_shifts_along_z_in_PBEsol_eV_per_nm": -0.02, "part of the line that is screening by the other layers, in the continuum model, eV": 0.02}, {"line": "Si 2p", "layer": "amorphous SiO₂", "inner_atoms": 17, "of_which_a_hole_counts_in_the_mean": 3, "shift_eV": {"HSE06": 4.18, "r²SCAN": 4.29, "PBEsol": 3.9}, "Si 2p binding energy from the valence edge of Si, eV": {"HSE06": 103.33, "r²SCAN": 103.57, "PBEsol": 103.5}, "standard_deviation_of_their_initial_state_shifts_in_PBEsol_eV": 0.23, "slope_of_the_layer's_initial_state_shifts_along_z_in_PBEsol_eV_per_nm": 0.71, "part of the line that is screening by the other layers, in the continuum model, eV": -0.23}, {"line": "O 1s", "layer": "amorphous SiO₂", "inner_atoms": 27, "of_which_a_hole_counts_in_the_mean": 3, "shift_eV": "the zero", "O 1s binding energy from the valence edge of Si, eV": {"HSE06": 532.31, "r²SCAN": 532.62, "PBEsol": 532.79}, "standard_deviation_of_their_initial_state_shifts_in_PBEsol_eV": 0.16, "slope_of_the_layer's_initial_state_shifts_along_z_in_PBEsol_eV_per_nm": 0.71, "part of the line that is screening by the other layers, in the continuum model, eV": -0.23}], "the_same_atoms_in_the_clean_stack": [{"atom": "Si95", "place": "2.1 Å into the Si from interface 1", "bonds_angstrom": {"Si98": 2.269, "Si84": 2.36, "Si85": 2.392, "Si103": 2.403}, "iao_charge": -0.11, "Si 2p shift, eV": {"HSE06": -0.13, "r²SCAN": -0.13, "PBEsol": -0.13}, "parts_of_PBEsol's_shift_eV": {"initial_state": -0.19, "final_state": 0.06}}, {"atom": "Si94", "place": "2.3 Å into the Si from interface 1", "bonds_angstrom": {"Si86": 2.338, "Si102": 2.343, "Si101": 2.345, "Si85": 2.363}, "iao_charge": -0.12, "Si 2p shift, eV": {"HSE06": -0.14, "r²SCAN": -0.14, "PBEsol": -0.14}, "parts_of_PBEsol's_shift_eV": {"initial_state": -0.24, "final_state": 0.1}}, {"atom": "O171", "place": "0.4 Å into the amorphous SiO₂ from interface 1", "bonds_angstrom": {"Si123": 1.616, "Si101": 1.631}, "bond_angles_degrees": [150], "iao_charge": -0.9, "O 1s shift, eV": {"HSE06": -0.85, "r²SCAN": -0.84, "PBEsol": -0.84}, "parts_of_PBEsol's_shift_eV": {"initial_state": 0.06, "final_state": -0.9}}], "with_the_defect": [{"charge": "+1", "net_spin_moment_mu_B": 0, "Fermi levels at which our DFT code's HSE06 has it lowest of the charges that stayed at the defect, in eV over the valence edge of Si where that layer comes nearest, in a gap of 1.13 eV": [0.0, 0.04], "place": "3.1 Å into the Si from interface 1", "new_bonds_angstrom": {"Si77–Si94": 2.56, "Si80–Si94": 2.43, "Si95–H209": 1.49, "Si101–O174": 1.84}, "broken_bonds_angstrom": {"Si94–Si101": 4.64}, "atoms_with_a_hole": [{"atom": "Si95", "which": "bonded to the added H", "place": "2.0 Å into the Si from interface 1", "bonds_angstrom": {"H209": 1.492, "Si98": 2.27, "Si84": 2.345, "Si103": 2.358}, "iao_charge": 0.01, "Si 2p shift, eV": {"HSE06": 0.21, "r²SCAN": 0.2, "PBEsol": 0.14}, "parts_of_PBEsol's_shift_eV": {"initial_state": -0.06, "final_state": 0.2}, "change_eV": {"HSE06": 0.34, "r²SCAN": 0.33, "PBEsol": 0.27}, "parts_of_PBEsol's_change_eV": {"initial_state": 0.13, "final_state": 0.14}}, {"atom": "Si94", "which": "1.9 Å from the defect's centre", "place": "3.5 Å into the Si from interface 1", "bonds_angstrom": {"Si86": 2.392, "Si80": 2.431, "Si102": 2.507, "Si77": 2.555}, "iao_charge": -0.03, "Si 2p shift, eV": {"HSE06": 0.56, "r²SCAN": 0.45, "PBEsol": 0.39}, "parts_of_PBEsol's_shift_eV": {"initial_state": 0.7, "final_state": -0.31}, "change_eV": {"HSE06": 0.7, "r²SCAN": 0.59, "PBEsol": 0.53}, "parts_of_PBEsol's_change_eV": {"initial_state": 0.95, "final_state": -0.42}}, {"atom": "O171", "which": "4.6 Å from the defect's centre", "place": "0.6 Å into the amorphous SiO₂ from interface 1", "bonds_angstrom": {"Si101": 1.614, "Si123": 1.645}, "bond_angles_degrees": [162], "iao_charge": -0.89, "O 1s shift, eV": {"HSE06": 0.31, "r²SCAN": 0.29, "PBEsol": 0.2}, "parts_of_PBEsol's_shift_eV": {"initial_state": 1.03, "final_state": -0.83}, "change_eV": {"HSE06": 1.16, "PBEsol": 1.05}, "parts_of_PBEsol's_change_eV": {"initial_state": 0.97, "final_state": 0.08}}], "near_atoms_angstrom": {"H209": [-0.16, 0.49, 0.37], "Si94": [1.2, -1.42, -0.41], "Si95": [-1.21, 1.27, 1.09], "Si80": [1.66, 0.55, -1.76], "Si77": [-1.01, -2.06, -1.52], "Si102": [2.78, -1.08, 1.51], "Si98": [-2.65, -0.11, 2.16], "Si84": [-2.64, 2.27, -0.48], "Si88": [2.88, 2.07, -0.43], "H109": [2.16, -0.69, 2.78], "Si103": [0.1, 2.52, 2.6], "Si71": [0.21, 1.97, -3.06], "Si96": [1.43, 3.43, 0.89], "Si66": [-2.37, -0.68, -3.02], "O203": [-1.82, -0.86, 3.35], "Si79": [-1.21, 3.47, -1.86], "Si82": [-2.62, -3.29, -0.22], "O152": [0.68, -0.22, 4.18], "Si86": [2.66, -3.26, -0.85], "O171": [-0.07, -2.79, 3.65]}, "PBEsol's initial-state changes of the near atoms' lines, with no hole, eV": {"Si94 2p": 0.95, "Si95 2p": 0.13, "Si80 2p": 0.27, "Si77 2p": 0.55, "Si102 2p": 0.49, "Si98 2p": 0.33, "Si84 2p": 0.23, "Si88 2p": 0.12, "Si103 2p": 0.38, "Si71 2p": 0.41, "Si96 2p": 0.28, "Si66 2p": 0.44, "O203 1s": 0.48, "Si79 2p": 0.3, "Si82 2p": 0.42, "O152 1s": 0.53, "Si86 2p": 0.26}}, {"charge": "0", "net_spin_moment_mu_B": 1, "hirshfeld_spins_in_dft's_HSE06": {"Si103": 0.57}, "Fermi levels at which our DFT code's HSE06 has it lowest of the charges that stayed at the defect, in eV over the valence edge of Si where that layer comes nearest, in a gap of 1.13 eV": [0.04], "place": "3.0 Å into the Si from interface 1", "new_bonds_angstrom": {"Si77–Si95": 2.47, "Si80–Si95": 2.51, "Si94–H209": 1.49}, "broken_bonds_angstrom": {"Si95–Si103": 4.07}, "atoms_with_a_hole": [{"atom": "Si95", "which": "1.8 Å from the defect's centre", "place": "3.4 Å into the Si from interface 1", "bonds_angstrom": {"Si84": 2.429, "Si98": 2.468, "Si77": 2.469, "Si80": 2.513}, "iao_charge": -0.1, "Si 2p shift, eV": {"HSE06": 0.24, "r²SCAN": 0.18, "PBEsol": 0.16}, "parts_of_PBEsol's_shift_eV": {"initial_state": 0.37, "final_state": -0.21}, "change_eV": {"HSE06": 0.37, "r²SCAN": 0.31, "PBEsol": 0.29}, "parts_of_PBEsol's_change_eV": {"initial_state": 0.56, "final_state": -0.27}}, {"atom": "Si94", "which": "bonded to the added H", "place": "2.1 Å into the Si from interface 1", "bonds_angstrom": {"H209": 1.49, "Si86": 2.315, "Si101": 2.318, "Si102": 2.325}, "iao_charge": -0.01, "Si 2p shift, eV": {"HSE06": -0.17, "r²SCAN": -0.16, "PBEsol": -0.21}, "parts_of_PBEsol's_shift_eV": {"initial_state": -0.46, "final_state": 0.25}, "change_eV": {"HSE06": -0.03, "r²SCAN": -0.03, "PBEsol": -0.07}, "parts_of_PBEsol's_change_eV": {"initial_state": -0.22, "final_state": 0.15}}, {"atom": "O171", "which": "4.1 Å from the defect's centre", "place": "0.6 Å into the amorphous SiO₂ from interface 1", "bonds_angstrom": {"Si123": 1.625, "Si101": 1.641}, "bond_angles_degrees": [144], "iao_charge": -0.9, "O 1s shift, eV": {"HSE06": -0.82, "r²SCAN": -0.82, "PBEsol": -0.84}, "parts_of_PBEsol's_shift_eV": {"initial_state": 0.12, "final_state": -0.96}, "change_eV": {"HSE06": 0.03, "r²SCAN": 0.02, "PBEsol": 0.01}, "parts_of_PBEsol's_change_eV": {"initial_state": 0.06, "final_state": -0.05}}], "near_atoms_angstrom": {"H209": [0.32, -0.38, 0.39], "Si95": [-1.36, -0.38], "Si94": [1.32, -1.32, 0.96], "Si80": [1.72, -1.61], "Si77": [-1.91, -0.88, -1.71], "Si98": [-2.66, 0.77, 1.69], "O203": [-1.73, 0.3, 2.93], "Si86": [2.39, -2.6, -0.65], "Si101": [0.13, -2.76, 2.33], "Si102": [2.98, -0.18, 2.11], "Si70": [2.17, 0.31, -3.03], "Si88": [2.36, 2.93, -0.34], "Si69": [-0.5, -2.31, -3.08], "Si82": [-3.07, -2.45, -0.36], "O171": [-0.33, -1.84, 3.61], "Si123": [-0.78, -0.34, 4.06], "Si84": [-2.98, 2.88, -0.85], "H109": [2.57, 0.19, 3.48], "Si71": [-0.36, 3.06, -3.22]}, "PBEsol's initial-state changes of the near atoms' lines, with no hole, eV": {"Si95 2p": 0.56, "Si94 2p": -0.22, "Si80 2p": 0.32, "Si77 2p": 0.01, "Si98 2p": 0.64, "O203 1s": 0.16, "Si86 2p": -0.01, "Si101 2p": 0.1, "Si102 2p": -0.12, "Si70 2p": 0.24, "Si88 2p": 0.07, "Si69 2p": 0.17, "Si82 2p": -0.06, "O171 1s": 0.06, "Si123 2p": 0.16, "Si84 2p": -0.12, "Si71 2p": -0.1}}, {"charge": "−1", "net_spin_moment_mu_B": 0, "place": "3.0 Å into the Si from interface 1", "new_bonds_angstrom": {"Si77–Si95": 2.45, "Si80–Si95": 2.5, "Si94–H209": 1.49}, "broken_bonds_angstrom": {"Si95–Si103": 3.64}, "atoms_with_a_hole": [{"atom": "Si95", "which": "1.7 Å from the defect's centre", "place": "3.4 Å into the Si from interface 1", "bonds_angstrom": {"Si77": 2.45, "Si84": 2.479, "Si98": 2.489, "Si80": 2.5}, "iao_charge": -0.08, "Si 2p shift, eV": {"HSE06": -0.35, "r²SCAN": -0.39, "PBEsol": -0.34}, "parts_of_PBEsol's_shift_eV": {"initial_state": -0.12, "final_state": -0.22}, "change_eV": {"HSE06": -0.22, "r²SCAN": -0.26, "PBEsol": -0.21}, "parts_of_PBEsol's_change_eV": {"initial_state": 0.07, "final_state": -0.28}}, {"atom": "Si94", "which": "bonded to the added H", "place": "2.0 Å into the Si from interface 1", "bonds_angstrom": {"H209": 1.493, "Si86": 2.323, "Si102": 2.326, "Si101": 2.327}, "iao_charge": -0.02, "Si 2p shift, eV": {"HSE06": -0.54, "r²SCAN": -0.52, "PBEsol": -0.54}, "parts_of_PBEsol's_shift_eV": {"initial_state": -0.78, "final_state": 0.24}, "change_eV": {"HSE06": -0.4, "r²SCAN": -0.39, "PBEsol": -0.4}, "parts_of_PBEsol's_change_eV": {"initial_state": -0.54, "final_state": 0.14}}, {"atom": "O171", "which": "4.1 Å from the defect's centre", "place": "0.6 Å into the amorphous SiO₂ from interface 1", "bonds_angstrom": {"Si123": 1.623, "Si101": 1.639}, "bond_angles_degrees": [140], "iao_charge": -0.9, "O 1s shift, eV": {"HSE06": -1.27, "r²SCAN": -1.26, "PBEsol": -1.24}, "parts_of_PBEsol's_shift_eV": {"initial_state": -0.32, "final_state": -0.92}, "change_eV": {"HSE06": -0.42, "r²SCAN": -0.42, "PBEsol": -0.39}, "parts_of_PBEsol's_change_eV": {"initial_state": -0.38, "final_state": -0.01}}], "near_atoms_angstrom": {"H209": [0.33, -0.36, 0.41], "Si95": [-1.3, 1.06, -0.4], "Si94": [1.32, -1.33, 0.97], "Si80": [0.77, 1.7, -1.66], "Si77": [-1.88, -0.89, -1.75], "Si98": [-2.43, 1.09, 1.82], "O203": [-1.83, 0.1, 2.97], "Si86": [2.4, -2.59, -0.65], "Si101": [0.1, -2.8, 2.3], "Si102": [3.01, -0.18, 2.09], "Si88": [2.32, 2.94, -0.35], "Si70": [2.19, 0.31, -3.06], "Si82": [-3.08, -2.38, -0.35], "Si69": [-0.48, -2.32, -3.1], "O171": [-0.34, -1.95, 3.63], "Si123": [-0.8, -0.46, 4.07], "Si84": [-2.96, 2.85, -0.83], "H109": [2.63, 0.2, 3.46], "Si71": [-0.36, 3.06, -3.23]}, "PBEsol's initial-state changes of the near atoms' lines, with no hole, eV": {"Si95 2p": 0.07, "Si94 2p": -0.54, "Si80 2p": -0.13, "Si77 2p": -0.41, "Si98 2p": 0.42, "O203 1s": -0.44, "Si86 2p": -0.27, "Si101 2p": -0.32, "Si102 2p": -0.48, "Si88 2p": -0.26, "Si70 2p": -0.08, "Si82 2p": -0.43, "Si69 2p": -0.13, "O171 1s": -0.38, "Si123 2p": -0.41, "Si84 2p": -0.36, "Si71 2p": -0.37}}], "agreement_of_the_functionals_on_the_changes": {"margin": 0.1, "all methods": {"on_each_atom's_sign": {"agree": 7, "disagree": 0, "too_close_to_tell": 2}, "on_each_pair's_order": {"agree": 33, "disagree": 0, "too_close_to_tell": 3}}, "r²SCAN against HSE06": {"on_each_atom's_sign": {"agree": 7, "disagree": 0, "too_close_to_tell": 2}, "on_each_pair's_order": {"agree": 33, "disagree": 0, "too_close_to_tell": 3}, "mean_difference": -0.0278, "mean_absolute_difference_as_percent_of_the_mean_size": 7.4, "mean_absolute_difference_in_changes_between_atoms_as_percent_of_their_mean_size": 6.8}, "PBEsol against HSE06": {"on_each_atom's_sign": {"agree": 7, "disagree": 0, "too_close_to_tell": 2}, "on_each_pair's_order": {"agree": 33, "disagree": 0, "too_close_to_tell": 3}, "mean_difference": -0.05, "mean_absolute_difference_as_percent_of_the_mean_size": 14.4, "mean_absolute_difference_in_changes_between_atoms_as_percent_of_their_mean_size": 12.3}}, "median minutes for one hole on 32 CPUs, with each functional starting from the last one's orbitals": {"PBEsol": 2.3, "r²SCAN": 3.1, "HSE06": 11.3}, "run_times": ["single points of the ground state in VASP, in PBEsol, then r²SCAN, then HSE06, 4 runs (208 atoms): 1,133 to 4,358 s each on 32 vCPUs (AMD EPYC).", "single points with a core hole in VASP, in PBEsol, then r²SCAN, then HSE06, 19 runs (208 atoms): 779 to 2,352 s each on 32 vCPUs (AMD EPYC, Intel Xeon).", "single points with a core hole in VASP, in PBEsol, then r²SCAN (208 atoms): 413 s on 32 vCPUs (AMD EPYC)."]}